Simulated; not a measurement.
{"formula": "Ba4RhAg2", "space_group": "C2/m", "property": "electric field gradients and quadrupole couplings", "method": {"name": "r²SCAN", "program": "dft", "known_error": "In our tests on 74 crystals, 83 quadrupole couplings of various elements lay typically 10% from the measured ones, and within 25% four times in five, though small ones can be far off."}, "notes": ["The gradients are for atoms at rest. Vzz is the tensor's principal value of largest size. A coupling is the size of eQVzz/h, for the isotope's tabulated quadrupole moment Q (Stone, IAEA, INDC(NDS)-0833, 2021). A site's number counts its element's sites in the structure's order."], "caution": "Some of these results are doubtful; see the notes after them.", "values": {"sites": {"Ba1": {"Vzz_1e21_V_per_m2": -6.76, "asymmetry": 0.31, "Vzz_axis": "towards a neighbouring Rh", "isotope": "137Ba", "quadrupole_coupling_size_MHz": 38.6, "highest_NQR_line_MHz": 19.6}, "Ba2": {"Vzz_1e21_V_per_m2": 8.85, "asymmetry": 0.21, "Vzz_axis": "at 72° to its shortest bond (to Rh)", "isotope": "137Ba", "quadrupole_coupling_size_MHz": 50.5, "highest_NQR_line_MHz": 25.4}, "Rh": {"Vzz_1e21_V_per_m2": -4.01, "asymmetry": 0.48}, "Ag": {"Vzz_1e21_V_per_m2": 6.14, "asymmetry": 0.06}}}, "structure": {"cell": {"a": 16.801, "b": 4.72, "c": 6.996, "beta": 101.66}, "sites": [["Ba", "4i", 0.1474, 0, 0.8167], ["Ba", "4i", 0.4192, 0, 0.7409], ["Rh", "2a", 0, 0, 0], ["Ag", "4i", 0.2394, 0, 0.3791]], "relaxed_in": "r²SCAN", "starting_structure": "a calculated one from the Alexandria database"}, "ground_state": {"method": "r²SCAN", "program": "dft", "energy_above_hull_meV_per_atom": 33, "magnetic_order": "none"}, "notes_on_the_results": {"notes": ["At Rh and Ag, a coarser mesh of k-points may change the gradient by up to a quarter, or by 0.04 × 10²¹ V/m² where it is small."]}, "run_times": {"this_property": ["r²SCAN single point with electric field gradients, 2 runs (7 atoms): 16 s (756 k-points) and 34 s (1,600 k-points) on 16 vCPUs (AMD EPYC)."]}}